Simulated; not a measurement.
{"formula": "Pd3Cu3In2", "space_group": "Pmmm", "property": "plasma frequency and Fermi velocity", "method": {"name": "r²SCAN", "program": "The DFT code and BoltzTraP2 26.3.1", "known_error": "In our tests on 28 metals, its plasma frequencies missed the measured ones by 13% in the median and were mostly too high, most of all in the magnets Fe and FeSn, at 1.7 and 2.6 times the measured."}, "notes": ["BoltzTraP2 interpolated the bands from 1872 irreducible k-points. The sums over the Fermi surface are at 300 K, without spin–orbit coupling. The plasma frequency is Drude's, unscreened. All electrons are taken to have one mean free path λ, which isn't calculated. Correlations that make electrons heavier are left out."], "structure": {"cell": {"a": 3.975, "b": 3.961, "c": 7.581}, "sites": [["Pd", "1a", 0, 0, 0], ["Pd", "1c", 0, 0, 0.5], ["Pd", "1f", 0.5, 0.5, 0], ["Cu", "1h", 0.5, 0.5, 0.5], ["Cu", "2s", 0.5, 0, 0.2538], ["In", "2r", 0, 0.5, 0.2503]], "relaxed_in": "r²SCAN", "starting_structure": "a calculated one from the Alexandria database"}, "values": {"plasma_frequency_eV": 5.65, "rms_fermi_velocity_1e5_m_per_s": 8.37, "resistivity_times_mean_free_path_1e-16_ohm_m2": 13.7, "lowest_plasma_frequency_eV": 4.71, "highest_plasma_frequency_eV": 6.47, "resistivity_times_mean_free_path_along_best_axis_1e-16_ohm_m2": 10.8, "resistivity_times_mean_free_path_along_worst_axis_1e-16_ohm_m2": 16.5}, "ground_state": {"method": "r²SCAN", "program": "dft", "energy_above_hull_meV_per_atom": 59, "magnetic_order": "none"}, "notes_on_the_results": {"notes": ["The plasma frequency is 6.47 eV along c, 5.62 along b and 4.71 along a, with a root mean square of 5.65. On their own k-mesh, these sums have 0.26 states per eV and atom at the Fermi level.", "The resistivity times λ is 10.8 × 10⁻¹⁶ Ω m² along c, 15.1 along b and 16.5 along a, with a harmonic mean of 13.7."]}, "run_times": {"this_property": ["r²SCAN single point with band energies (8 atoms, 392 k-points, bands at 120 k-points): 25 s on 4 vCPUs (AMD EPYC).", "r²SCAN single point with band energies, 7 runs (8 atoms, 392 k-points): from 8 s (bands at 304 k-points) to 19 s (bands at 320 k-points) on 16 vCPUs (AMD EPYC), summing to 1.7 min.", "BoltzTraP2, band interpolation and Boltzmann transport, 4 runs (8 atoms, 6 bands): from 12 s (120 irreducible k-points) to 24 s (1,872 irreducible k-points) on 4 vCPUs (Intel Xeon), summing to 62 s.", "Together these used 32 vCPU-minutes."]}}